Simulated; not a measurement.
{"formula": "BaTiO3", "space_group": "Pm-3m", "property": "relaxed structure and ground state", "method": {"name": "optB88-vdW", "program": "VASP 6.6.1", "in_general": "The crystal is relaxed with density functional theory in VASP, a plane-wave PAW code, using optB88-vdW, a nonlocal van der Waals functional, with spin. DFT starts from a learned potential's guess (PET-MAD or PET-OMat) where that lies near the starting structure, and from the starting structure too where the guess goes far. A few collinear magnetic orders are tried wherever a moment survives, and the relaxation keeps the starting symmetry unless such an order lowers it. All this is at 0 K, for perfectly ordered crystals, without zero-point energy, spin–orbit coupling or a Hubbard U. VASP gives the energies, forces and stresses, and our own optimiser moves the atoms and the cell, with the stress corrected for the finite cutoff."}, "structure": {"cell": {"a": 4.006}, "sites": [["Ba", "1a", 0, 0, 0], ["Ti", "1b", 0.5, 0.5, 0.5], ["O", "3c", 0, 0.5, 0.5]], "relaxed_in": "optB88-vdW", "starting_structure": "a calculated one from the Materials Project", "before_relaxation": {"space_group": "Pm-3m", "cell": {"a": 3.993}, "sites": [["Ba", "1a", 0, 0, 0], ["Ti", "1b", 0.5, 0.5, 0.5], ["O", "3c", 0, 0.5, 0.5]]}}, "values": {"volume_Å3_per_atom": 12.86, "density_g_per_cm3": 6.02, "formation_energy_eV_per_atom": -3.433, "band_gap_eV": 1.8, "least_direct_gap_eV": 1.91, "magnetic_order": "none"}, "measured": ["Measured at 298 K, in space group P4mm: a = 3.990 Å and c = 4.023 Å (Aimi et al., Journal of the Ceramic Society of Japan, 2020; COD 1559964). The relaxed volume is 0.4% larger. The relaxed crystal is more symmetric than the measured one: its cell's shape differs by strains of up to 0.6%, and its atoms are displaced by up to 0.11 Å."], "notes_on_the_results": {"notes": ["Relaxed BaTiO₃: space group Pm-3m, 5 atoms in the primitive cell, 12.86 Å³ per atom, 6.02 g/cm³", "Neighbours: Ba has 12 O at 2.83 Å [BaO₁₂ cuboctahedron]. Ti has 6 O at 2.00 Å [TiO₆ octahedron]. O has 2 Ti at 2.00 Å (180° apart) and 4 Ba at 2.83 Å. The shortest Ba–Ti distance is 3.47 Å.", "Formation energy: −3.433 eV per atom, from bcc Ba (space group Im-3m), hcp Ti (space group P6_3/mmc) and O₂ molecules.", "Magnetism: no moments survive from a start with parallel spins.", "Band gap (optB88-vdW): 1.80 eV, indirect, from R to Γ. The least direct gap is 1.91 eV, at Γ."]}, "run_times": {"this_calculation": ["The learned potential PET-MAD, first guess at the structure, which DFT may not use (5 atoms): 10 s on 4 vCPUs (AMD EPYC).", "VASP, optB88-vdW single point, 2 runs (5 atoms): 17 s (5×5×5 k-mesh, spin-polarised, light settings) and 32 s (500 k-points) on 16 vCPUs (AMD EPYC).", "The learned potential PET-OMat, finite-difference Hessian to precondition DFT's relaxation (5 atoms): 12 s on 4 vCPUs (AMD EPYC).", "VASP, optB88-vdW relaxation (5 atoms, 5×5×5 k-mesh, 2 steps): 22 s on 16 vCPUs (AMD EPYC).", "VASP, optB88-vdW single point with band energies (5 atoms, 128 k-points, bands at 49 k-points): 31 s on 16 vCPUs (AMD EPYC).", "Together these used 29 vCPU-minutes."]}}